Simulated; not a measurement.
{"formula": "Ca3B2S6", "space_group": "C2/c", "property": "electric field gradients and quadrupole couplings", "method": {"name": "r²SCAN", "program": "dft", "known_error": "In our tests on 74 crystals, 83 quadrupole couplings of various elements lay typically 10% from the measured ones, and within 25% four times in five, though small ones can be far off."}, "notes": ["The gradients are for atoms at rest. Vzz is the tensor's principal value of largest size. A coupling is the size of eQVzz/h, for the isotope's tabulated quadrupole moment Q (Stone, IAEA, INDC(NDS)-0833, 2021). A site's number counts its element's sites in the structure's order.", "The remaining notes are on the crystal's structure and ground state.", "The gap in r²SCAN is typically 20 to 30% too narrow, by our tests."], "caution": "Some of these results are doubtful; see the notes after them.", "structure": {"cell": {"a": 9.696, "b": 6.46, "c": 14.965, "beta": 103.73}, "sites": [["Ca", "4e", 0, 0.0265, 0.25], ["Ca", "8f", 0.1627, 0.479, 0.5869], ["B", "8f", 0.1392, 0.3862, 0.8655], ["S", "8f", 0.0703, 0.1878, 0.9305], ["S", "8f", 0.1102, 0.346, 0.3941], ["S", "8f", 0.226, 0.2904, 0.7793]], "relaxed_in": "r²SCAN", "starting_structure": "a guess, made by putting other elements into another crystal's structure, and relaxing or resizing it with learned potentials"}, "values": {"sites": {"Ca1": {"Vzz_1e21_V_per_m2": -0.06, "asymmetry": 0.51, "isotope": "43Ca", "quadrupole_coupling_size_MHz": 0.06, "highest_NQR_line_MHz": 0.012}, "Ca2": {"Vzz_1e21_V_per_m2": -1.41, "asymmetry": 0.92, "isotope": "43Ca", "quadrupole_coupling_size_MHz": 1.4, "highest_NQR_line_MHz": 0.272}, "B": {"Vzz_1e21_V_per_m2": 2.61, "asymmetry": 0.04, "Vzz_axis": "at 90° to its shortest bond (to S)", "isotope": "11B", "quadrupole_coupling_size_MHz": 2.56, "highest_NQR_line_MHz": 1.28}, "S1": {"Vzz_1e21_V_per_m2": 7.22, "asymmetry": 0.8, "isotope": "33S", "quadrupole_coupling_size_MHz": 12.1, "highest_NQR_line_MHz": 6.67}, "S2": {"Vzz_1e21_V_per_m2": 7.81, "asymmetry": 0.83, "isotope": "33S", "quadrupole_coupling_size_MHz": 13.1, "highest_NQR_line_MHz": 7.27}, "S3": {"Vzz_1e21_V_per_m2": -8.24, "asymmetry": 0.92, "isotope": "33S", "quadrupole_coupling_size_MHz": 13.8, "highest_NQR_line_MHz": 7.83}}}, "ground_state": {"method": "r²SCAN", "program": "dft", "energy_above_hull_meV_per_atom": 35, "magnetic_order": "none"}, "notes_on_the_results": {"notes": ["Among the atoms of B, Vzz lies along 2 different directions.", "By Löwdin's projections, B's p orbital along the axis of Vzz holds 0.61 electrons, and the two across it 0.84 each on average. These counts move charge from anions to cations, so they compare only between sites with like neighbours, and to about 0.03 electron. In our tests such counts followed large changes of a gradient, but not always those of about 10%.", "Where the asymmetry is near 1, Vzz's sign and axis say little."]}, "run_times": {"this_property": ["r²SCAN single point with electric field gradients (22 atoms, 100 k-points): 8 s on 16 vCPUs (AMD EPYC).", "r²SCAN single point (22 atoms, 100 k-points): 14 s on 16 vCPUs (AMD EPYC).", "Together these used 5.9 vCPU-minutes."]}}